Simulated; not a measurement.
{"formula": "Na3PbCe2S6", "space_group": "C2/m", "property": "relaxed structure and formation energy", "method": {"name": "r²SCAN", "program": "dft", "known_error": "On compounds other than oxides and halides in our tests, it missed measured formation enthalpies by 0.06 eV per atom and volumes by 1.6% on average. Its competing phases and elements may have used any of our builds. Put on one zero, their energies agreed within 0.13 meV per atom in nine of ten, but about one magnetic run in fifty ended in another state."}, "notes": ["A learned potential took the relaxation's first steps, and DFT finished it. No distortion of lower symmetry was looked for, except any that an order of spins or orbitals brings, so the crystal may be unstable against one.", "Without spin–orbit coupling, which lowers free atoms of Tl, Pb, Bi and Po, the cohesive energy is too high.", "The states at the Fermi level are averaged over about 0.1 eV.", "A label such as Na1 counts that element's sites, in the structure's order.", "The formation energy is relative to bcc Na, fcc Pb, fcc Ce and orthorhombic S₈.", "r²SCAN leaves the 4f electron of trivalent Ce at the Fermi level, which can make an insulator a metal. A partly filled 4f shell has several states in r²SCAN, and a calculation can end in one that is up to 0.1 eV per atom above the lowest.", "r²SCAN can give a metal moments that are too large, or that the real one lacks, and can choose the wrong order.", "The moment on Ce is the spin alone, without the orbital moment, which opposes the spin and is usually larger."], "caution": "Some of these results are doubtful; see the notes after them.", "values": {"formation_energy_eV_per_atom": -1.72, "cohesive_energy_eV_per_atom": 4.36, "band_gap_eV": 0.0, "states_at_fermi_level_per_eV_per_atom": 0.88, "unenhanced_sommerfeld_coefficient_mJ_per_K2_per_mol_of_atoms": 2.06, "density_g_per_cm3": 4.23, "volume_Å3_per_atom": 24.49, "magnetic_order": "ferromagnetic", "kind_of_order_is_decided_in_this_method": false, "net_moment_μB_per_formula_unit": 1.0, "dimensions_of_bonding": 3, "is_polar": false, "nearest_neighbours_Å": {"Ce–S": 2.79, "Na–S": 2.86, "Pb–S": 2.96}, "neighbours": {"Na1": "6 S (2 at 2.86 and 4 at 3.02 Å) [NaS₆ octahedron, angles 87 to 93°]", "Na2": "6 S (2 at 2.90, 2 at 2.96 and 2 at 3.03 Å) [NaS₆ octahedron, angles 86 to 95°]", "Pb": "6 S (4 at 2.96 and 2 at 2.97 Å) [PbS₆ octahedron, angles 85 to 95°]", "Ce": "6 S (4 at 2.79 and 2 at 2.81 Å) [CeS₆ octahedron, angles 84 to 93°]", "S1": "2 Ce at 2.81 Å, 3 Na (1 at 2.86 and 2 at 2.96 Å) and 1 Pb at 2.97 Å", "S2": "2 Ce at 2.79 Å, 3 Na (1 at 2.90, 1 at 3.02 and 1 at 3.03 Å) and 1 Pb at 2.96 Å"}}, "structure": {"cell": {"a": 7.173, "b": 12.421, "c": 7.022, "beta": 110.05}, "sites": [["Na", "2a", 0, 0, 0], ["Na", "4g", 0, 0.3385, 0], ["Pb", "2d", 0, 0.5, 0.5], ["Ce", "4h", 0, 0.1672, 0.5], ["S", "4i", 0.2277, 0, 0.7363], ["S", "8j", 0.2457, 0.1758, 0.2662]], "relaxed_in": "r²SCAN", "before_relaxation": {"source": "a calculated one from the Alexandria database", "space_group": "C2/m", "cell": {"a": 7.197, "b": 12.463, "c": 7.058, "beta": 110.03}, "sites": [["Na", "2a", 0, 0, 0], ["Na", "4g", 0, 0.3386, 0], ["Pb", "2d", 0, 0.5, 0.5], ["Ce", "4h", 0, 0.1672, 0.5], ["S", "4i", 0.2263, 0, 0.7348], ["S", "8j", 0.2458, 0.1763, 0.268]]}}, "notes_on_the_results": {"notes": ["Through its 6 S, each Na shares edges with 6 Na, 2 Pb and 4 Ce, and corners with 2 Pb and 4 Ce. Through its 6 S, Pb shares edges with 6 Na and 6 Ce, and corners with 6 Na. Through its 6 S, Ce shares edges with 6 Na, 3 Pb and 3 Ce, and corners with 6 Na.", "No energy above the hull was calculated in this method.", "The magnetic order is undecided, since the lowest states are too close to rank with confidence.", "Any gap is under 0.05 eV. Its Fermi level lies less than 0.1 eV above a gap of about 0.8 eV, with 1 electron between them for every 12 atoms, and less than 0.1 eV below a gap of about 0.6 eV, with 1 hole between them for every 12 atoms.", "The f electrons can settle in several states here, and a plain start needn't reach the lowest. So after a first relaxation and search of the magnetic orders, the DFT code searched for it, on coarse settings and with no symmetry imposed. The r²SCAN structure and order were then found again, starting from that search's orbitals. A lower state may still exist, as in a larger cell. Each search of the orbitals was also tried with a negligible U, of 10⁻⁶ eV, which can change where it ends. The crystal isn't compared with competing phases, since their orbitals weren't searched in that way. The ground state wasn't run with spin–orbit coupling."]}, "run_times": {"relaxation_and_ground_state": ["The learned potential PET-MAD, first guess at the structure, which DFT may not use (12 atoms): 9 s on 4 vCPUs (Intel Xeon).", "r²SCAN single point (12 atoms, 36 k-points, spin-polarised): 32 s on 4 vCPUs (Intel Xeon).", "r²SCAN single point, 18 runs: from 6 s (12 atoms, 180 k-points, spin-polarised, light settings) to 90 s (24 atoms, 90 k-points, spin-polarised, light settings) on 16 vCPUs, summing to 9.4 min.", "r²SCAN relaxation (12 atoms, 135 k-points, spin-polarised, 5 steps): 24 s on 16 vCPUs (Intel Xeon).", "r²SCAN single point (24 atoms, 144 k-points, spin-polarised): 6.2 min on 16 vCPUs (Intel Xeon).", "r²SCAN single point, 25 runs: from 52 s (12 atoms, 4×4×4 k-mesh, spin-polarised) to 19 min (24 atoms, 144 k-points, spin-polarised) on 4 vCPUs (Intel Xeon), summing to 2.6 h.", "r²SCAN search for the lowest filling of the orbitals, 6 runs (spin-polarised, light settings): from 22 s to 2.6 min (both of those: 12 atoms, 8 k-points) on 4 vCPUs (Intel Xeon), summing to 7.8 min.", "r²SCAN relaxation (12 atoms, 135 k-points, spin-polarised, 2 steps): 4.1 min on 4 vCPUs (Intel Xeon).", "r²SCAN single point with band energies (12 atoms, 288 k-points, bands at 260 k-points, spin-polarised): 2.3 min on 16 vCPUs (Intel Xeon).", "r²SCAN single point with band energies (12 atoms, 288 k-points, bands at 39 k-points, spin-polarised): 6.9 min on 4 vCPUs (Intel Xeon).", "Together these used 16 vCPU-hours."]}}